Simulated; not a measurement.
{"series": "In adatoms at an A step (with a square microfacet) of metals' close-packed faces", "what_changes": "the substrate's metal", "about": "These values are gathered from the members' own records, and the series may have further members that aren't given here. A pair of members is compared in the methods that have both. The methods disagree on it if two put it in opposite orders, each by more than any stated margin, and it's otherwise too close to tell if one is within that margin. Signs are counted likewise. A percentage is null where the mean size is within the margin. Agreement between methods doesn't show that they're right.", "quantities": [{"quantity": "barrier for hopping along the step's foot, in eV", "methods_and_checks": ["Plane-wave PAW in the DFT code. Sites and paths were searched on a learned potential that was corrected to each member's first method, and were converged in every semilocal one, while any hybrid's values are single points. The steps lie only four to six rows apart, and wider terraces weren't tried. That, the slab's thinness and its k-mesh can each move a small value by a large part of itself. A barrier for hopping is the highest saddle on the lowest route that was found from the adatom's lowest site to a copy of it, less that site's energy. Against 5 measured barriers along steps, r²SCAN+rVV10's median error is 35% (0.27 eV), and against 10 measured Ehrlich–Schwoebel barriers it is 0.15 eV (120% of their mean size), with 0.68 eV the worst. PBEsol's are 39% and 136%, and RPBE's 30% and 98%. Always guessing the median measured value would err by 18% and 0.05 eV (44%), so both miss our marks. It was noticed afterwards that one measured descent probably counts from a trap at the step's brink. Counted so, r²SCAN+rVV10's median error falls to 0.10 eV (85%), which still misses. Real steps have kinks, at which descent can be easier."], "members": [{"member": "Mg(0001)", "r²SCAN+rVV10": 0.382, "PBEsol": 0.341, "RPBE": 0.279}, {"member": "Al(111)", "r²SCAN+rVV10": 0.224, "PBEsol": 0.201, "RPBE": 0.166}, {"member": "Co(0001)", "RPBE": 0.119, "r²SCAN+rVV10": 0.08}, {"member": "fcc Co(111)", "RPBE": 0.111, "r²SCAN+rVV10": 0.144}, {"member": "Ni(111)", "RPBE": 0.152, "r²SCAN+rVV10": 0.198}, {"member": "Cu(111)", "r²SCAN+rVV10": 0.154, "PBEsol": 0.157, "RPBE": 0.108}, {"member": "Zn(0001)", "r²SCAN+rVV10": 0.075, "PBEsol": 0.072, "RPBE": 0.055}, {"member": "Zr(0001)", "note": "Its own record lists a doubt.", "PBEsol": 0.308, "r²SCAN+rVV10": 0.354, "RPBE": 0.292}, {"member": "Ru(0001)", "note": "Its own record lists a doubt.", "PBEsol": 0.402, "r²SCAN+rVV10": 0.406, "RPBE": 0.327}, {"member": "Rh(111)", "note": "Its own record lists a doubt.", "PBEsol": 0.381, "r²SCAN+rVV10": 0.371, "RPBE": 0.307}, {"member": "Pd(111)", "note": "Its own record lists a doubt.", "PBEsol": 0.34, "r²SCAN+rVV10": 0.314, "RPBE": 0.268}, {"member": "Ag(111)", "r²SCAN+rVV10": 0.208, "PBEsol": 0.23, "RPBE": 0.147}, {"member": "Hf(0001)", "note": "Its own record lists a doubt.", "PBEsol": 0.378, "r²SCAN+rVV10": 0.411, "RPBE": 0.337}, {"member": "Re(0001)", "r²SCAN+rVV10": 0.336, "PBEsol": 0.337, "RPBE": 0.265}, {"member": "Os(0001)", "r²SCAN+rVV10": 0.495, "PBEsol": 0.481, "RPBE": 0.388}, {"member": "Ir(111)", "r²SCAN+rVV10": 0.524, "PBEsol": 0.515, "RPBE": 0.421}, {"member": "Pt(111)", "note": "Its own record lists a doubt.", "PBEsol": 0.435, "r²SCAN+rVV10": 0.407, "RPBE": 0.334}, {"member": "Au(111)", "r²SCAN+rVV10": 0.275, "PBEsol": 0.307, "RPBE": 0.188}], "agreement": {"margin": 0.02, "RPBE against r²SCAN+rVV10": {"on_each_member's_sign": {"agree": 18, "disagree": 0}, "on_each_pair's_order": {"agree": 135, "disagree": 0, "too_close_to_tell": 18}, "mean_difference": -0.0608, "mean_absolute_difference_as_percent_of_the_mean_size": 21.9, "mean_absolute_difference_in_changes_between_members_as_percent_of_their_mean_size": 23.5}, "PBEsol against r²SCAN+rVV10": {"on_each_member's_sign": {"agree": 15, "disagree": 0}, "on_each_pair's_order": {"agree": 92, "disagree": 1, "too_close_to_tell": 12}, "mean_difference": -0.0034, "mean_absolute_difference_as_percent_of_the_mean_size": 6.0, "mean_absolute_difference_in_changes_between_members_as_percent_of_their_mean_size": 20.5}}}, {"quantity": "Ehrlich–Schwoebel barrier, by a hop, in eV", "methods_and_checks": ["Plane-wave PAW in the DFT code. Sites and paths were searched on a learned potential that was corrected to each member's first method, and were converged in every semilocal one, while any hybrid's values are single points. The steps lie only four to six rows apart, and wider terraces weren't tried. That, the slab's thinness and its k-mesh can each move a small value by a large part of itself. An Ehrlich–Schwoebel barrier is the descent's saddle less that of the terrace's hop. Against 5 measured barriers along steps, r²SCAN+rVV10's median error is 35% (0.27 eV), and against 10 measured Ehrlich–Schwoebel barriers it is 0.15 eV (120% of their mean size), with 0.68 eV the worst. PBEsol's are 39% and 136%, and RPBE's 30% and 98%. Always guessing the median measured value would err by 18% and 0.05 eV (44%), so both miss our marks. It was noticed afterwards that one measured descent probably counts from a trap at the step's brink. Counted so, r²SCAN+rVV10's median error falls to 0.10 eV (85%), which still misses. Real steps have kinks, at which descent can be easier."], "members": [{"member": "Mg(0001)", "r²SCAN+rVV10": 0.325, "PBEsol": 0.312, "RPBE": 0.198}, {"member": "Al(111)", "r²SCAN+rVV10": 0.177, "PBEsol": 0.207, "RPBE": 0.082}, {"member": "Co(0001)", "RPBE": 0.295, "r²SCAN+rVV10": 0.381}, {"member": "fcc Co(111)", "RPBE": 0.303, "r²SCAN+rVV10": 0.468}, {"member": "Ni(111)", "RPBE": 0.218, "r²SCAN+rVV10": 0.305}, {"member": "Cu(111)", "r²SCAN+rVV10": 0.261, "PBEsol": 0.247, "RPBE": 0.189}, {"member": "Zr(0001)", "note": "Its own record lists a doubt.", "PBEsol": 0.811, "RPBE": 0.674}, {"member": "Ru(0001)", "note": "Its own record lists a doubt.", "PBEsol": 0.273, "r²SCAN+rVV10": 0.309, "RPBE": 0.209}, {"member": "Rh(111)", "note": "Its own record lists a doubt.", "PBEsol": 0.26, "r²SCAN+rVV10": 0.29, "RPBE": 0.19}, {"member": "Pd(111)", "note": "Its own record lists a doubt.", "PBEsol": 0.373, "r²SCAN+rVV10": 0.402, "RPBE": 0.276}, {"member": "Ag(111)", "r²SCAN+rVV10": 0.267, "PBEsol": 0.256, "RPBE": 0.179}, {"member": "Hf(0001)", "note": "Its own record lists a doubt.", "PBEsol": 0.753, "r²SCAN+rVV10": 0.687, "RPBE": 0.64}, {"member": "Re(0001)", "r²SCAN+rVV10": 0.208, "PBEsol": 0.197, "RPBE": 0.157}, {"member": "Os(0001)", "r²SCAN+rVV10": 0.086, "PBEsol": 0.063, "RPBE": 0.113}, {"member": "Ir(111)", "r²SCAN+rVV10": 0.009, "PBEsol": -0.032, "RPBE": -0.022}, {"member": "Pt(111)", "note": "Its own record lists a doubt.", "PBEsol": 0.077, "r²SCAN+rVV10": 0.122, "RPBE": 0.044}, {"member": "Au(111)", "r²SCAN+rVV10": 0.038, "PBEsol": 0.025, "RPBE": -0.006}], "agreement": {"margin": 0.02, "r²SCAN+rVV10 against RPBE": {"on_each_member's_sign": {"agree": 14, "disagree": 0, "too_close_to_tell": 2}, "on_each_pair's_order": {"agree": 103, "disagree": 2, "too_close_to_tell": 15}, "mean_difference": 0.0794, "mean_absolute_difference_as_percent_of_the_mean_size": 42.4, "mean_absolute_difference_in_changes_between_members_as_percent_of_their_mean_size": 30.7}, "PBEsol against RPBE": {"on_each_member's_sign": {"agree": 13, "disagree": 0, "too_close_to_tell": 1}, "on_each_pair's_order": {"agree": 77, "disagree": 1, "too_close_to_tell": 13}, "mean_difference": 0.0642, "mean_absolute_difference_as_percent_of_the_mean_size": 34.2, "mean_absolute_difference_in_changes_between_members_as_percent_of_their_mean_size": 28.3}}}, {"quantity": "Ehrlich–Schwoebel barrier, by exchange, in eV", "methods_and_checks": ["Plane-wave PAW in the DFT code. Sites and paths were searched on a learned potential that was corrected to each member's first method, and were converged in every semilocal one, while any hybrid's values are single points. The steps lie only four to six rows apart, and wider terraces weren't tried. That, the slab's thinness and its k-mesh can each move a small value by a large part of itself. An Ehrlich–Schwoebel barrier is the descent's saddle less that of the terrace's hop. Against 5 measured barriers along steps, r²SCAN+rVV10's median error is 35% (0.27 eV), and against 10 measured Ehrlich–Schwoebel barriers it is 0.15 eV (120% of their mean size), with 0.68 eV the worst. PBEsol's are 39% and 136%, and RPBE's 30% and 98%. Always guessing the median measured value would err by 18% and 0.05 eV (44%), so both miss our marks. It was noticed afterwards that one measured descent probably counts from a trap at the step's brink. Counted so, r²SCAN+rVV10's median error falls to 0.10 eV (85%), which still misses. Real steps have kinks, at which descent can be easier."], "members": [{"member": "Mg(0001)", "r²SCAN+rVV10": -0.002, "PBEsol": -0.036, "RPBE": 0.036}, {"member": "Al(111)", "r²SCAN+rVV10": 0.171, "PBEsol": 0.143, "RPBE": 0.207}, {"member": "Co(0001)", "RPBE": 0.711, "r²SCAN+rVV10": 0.491}, {"member": "fcc Co(111)", "RPBE": 0.652, "r²SCAN+rVV10": 0.642}, {"member": "Ni(111)", "RPBE": 0.697, "r²SCAN+rVV10": 0.748}, {"member": "Cu(111)", "r²SCAN+rVV10": 0.385, "PBEsol": 0.377, "RPBE": 0.38}, {"member": "Zr(0001)", "note": "Its own record lists a doubt.", "PBEsol": 0.087, "RPBE": 0.213}, {"member": "Rh(111)", "note": "Its own record lists a doubt.", "PBEsol": 0.824, "r²SCAN+rVV10": 0.797, "RPBE": 0.787}, {"member": "Pd(111)", "note": "Its own record lists a doubt.", "PBEsol": 0.468, "r²SCAN+rVV10": 0.43, "RPBE": 0.43}, {"member": "Ag(111)", "r²SCAN+rVV10": 0.175, "PBEsol": 0.199, "RPBE": 0.165}, {"member": "Hf(0001)", "note": "Its own record lists a doubt.", "PBEsol": 0.439, "r²SCAN+rVV10": 0.461, "RPBE": 0.612}, {"member": "Re(0001)", "r²SCAN+rVV10": 0.715, "PBEsol": 0.815, "RPBE": 0.845}, {"member": "Pt(111)", "note": "Its own record lists a doubt.", "PBEsol": 0.559, "r²SCAN+rVV10": 0.56, "RPBE": 0.534}, {"member": "Au(111)", "r²SCAN+rVV10": 0.018, "PBEsol": 0.046, "RPBE": 0.036}], "agreement": {"margin": 0.02, "r²SCAN+rVV10 against RPBE": {"on_each_member's_sign": {"agree": 11, "disagree": 0, "too_close_to_tell": 2}, "on_each_pair's_order": {"agree": 70, "disagree": 5, "too_close_to_tell": 3}, "mean_difference": -0.0385, "mean_absolute_difference_as_percent_of_the_mean_size": 11.6, "mean_absolute_difference_in_changes_between_members_as_percent_of_their_mean_size": 25.5}, "PBEsol against RPBE": {"on_each_member's_sign": {"agree": 10, "disagree": 1}, "on_each_pair's_order": {"agree": 48, "disagree": 4, "too_close_to_tell": 3}, "mean_difference": -0.0295, "mean_absolute_difference_as_percent_of_the_mean_size": 14.4, "mean_absolute_difference_in_changes_between_members_as_percent_of_their_mean_size": 24.2}}}, {"quantity": "energy at the step's foot, from the terrace, in eV", "methods_and_checks": ["Plane-wave PAW in the DFT code. Sites and paths were searched on a learned potential that was corrected to each member's first method, and were converged in every semilocal one, while any hybrid's values are single points. The steps lie only four to six rows apart, and wider terraces weren't tried. That, the slab's thinness and its k-mesh can each move a small value by a large part of itself. It is negative where the step's foot binds the adatom more strongly than the terrace does. It wasn't checked against measurements."], "members": [{"member": "Mg(0001)", "r²SCAN+rVV10": -0.861, "PBEsol": -0.812, "RPBE": -0.627}, {"member": "Al(111)", "r²SCAN+rVV10": -0.59, "PBEsol": -0.558, "RPBE": -0.416}, {"member": "Co(0001)", "RPBE": -0.408, "r²SCAN+rVV10": -0.498}, {"member": "fcc Co(111)", "RPBE": -0.378, "r²SCAN+rVV10": -0.426}, {"member": "Ni(111)", "RPBE": -0.478, "r²SCAN+rVV10": -0.705}, {"member": "Cu(111)", "r²SCAN+rVV10": -0.596, "PBEsol": -0.592, "RPBE": -0.394}, {"member": "Zr(0001)", "note": "Its own record lists a doubt.", "PBEsol": -0.654, "r²SCAN+rVV10": -0.744, "RPBE": -0.514}, {"member": "Ru(0001)", "note": "Its own record lists a doubt.", "PBEsol": -0.961, "r²SCAN+rVV10": -0.972, "RPBE": -0.738}, {"member": "Rh(111)", "note": "Its own record lists a doubt.", "PBEsol": -0.977, "r²SCAN+rVV10": -0.982, "RPBE": -0.725}, {"member": "Pd(111)", "note": "Its own record lists a doubt.", "PBEsol": -0.825, "r²SCAN+rVV10": -0.808, "RPBE": -0.583}, {"member": "Ag(111)", "r²SCAN+rVV10": -0.579, "PBEsol": -0.571, "RPBE": -0.372}, {"member": "Hf(0001)", "note": "Its own record lists a doubt.", "PBEsol": -0.585, "r²SCAN+rVV10": -0.611, "RPBE": -0.431}, {"member": "Re(0001)", "r²SCAN+rVV10": -0.794, "PBEsol": -0.799, "RPBE": -0.57}, {"member": "Os(0001)", "r²SCAN+rVV10": -1.177, "PBEsol": -1.126, "RPBE": -0.874}, {"member": "Ir(111)", "r²SCAN+rVV10": -1.216, "PBEsol": -1.19, "RPBE": -0.893}, {"member": "Pt(111)", "note": "Its own record lists a doubt.", "PBEsol": -0.825, "r²SCAN+rVV10": -0.827, "RPBE": -0.564}, {"member": "Au(111)", "r²SCAN+rVV10": -0.561, "PBEsol": -0.565, "RPBE": -0.338}], "agreement": {"margin": 0.02, "RPBE against r²SCAN+rVV10": {"on_each_member's_sign": {"agree": 17, "disagree": 0}, "on_each_pair's_order": {"agree": 118, "disagree": 3, "too_close_to_tell": 15}, "mean_difference": 0.214, "mean_absolute_difference_as_percent_of_the_mean_size": 28.1, "mean_absolute_difference_in_changes_between_members_as_percent_of_their_mean_size": 27.1}, "PBEsol against r²SCAN+rVV10": {"on_each_member's_sign": {"agree": 14, "disagree": 0}, "on_each_pair's_order": {"agree": 77, "disagree": 0, "too_close_to_tell": 14}, "mean_difference": 0.0199, "mean_absolute_difference_as_percent_of_the_mean_size": 2.9, "mean_absolute_difference_in_changes_between_members_as_percent_of_their_mean_size": 12.6}}}, {"quantity": "adsorption energy at the step's foot, in eV", "methods_and_checks": ["Plane-wave PAW in the DFT code. Sites and paths were searched on a learned potential that was corrected to each member's first method, and were converged in every semilocal one, while any hybrid's values are single points. The steps lie only four to six rows apart, and wider terraces weren't tried. That, the slab's thinness and its k-mesh can each move a small value by a large part of itself. An adsorption energy is from the clean slab and the free atom, and is negative where the atom binds. Against 26 measured adsorption energies of metal atoms, nearly all on metals, r²SCAN+rVV10's median error is 26% (0.53 eV; always guessing the measured median gives 15%), and it binds too strongly in 21. That misses our mark of 10%."], "members": [{"member": "Mg(0001)", "r²SCAN+rVV10": -2.932, "PBEsol": -2.972, "RPBE": -2.278}, {"member": "Al(111)", "r²SCAN+rVV10": -2.975, "PBEsol": -3.029, "RPBE": -2.307}, {"member": "Co(0001)", "RPBE": -2.842, "r²SCAN+rVV10": -3.638}, {"member": "fcc Co(111)", "RPBE": -2.881, "r²SCAN+rVV10": -3.668}, {"member": "Ni(111)", "RPBE": -3.137, "r²SCAN+rVV10": -4.029}, {"member": "Cu(111)", "r²SCAN+rVV10": -3.514, "PBEsol": -3.504, "RPBE": -2.554}, {"member": "Zn(0001)", "r²SCAN+rVV10": -2.697, "PBEsol": -2.721, "RPBE": -1.971}, {"member": "Zr(0001)", "note": "Its own record lists a doubt.", "PBEsol": -3.79, "r²SCAN+rVV10": -3.836, "RPBE": -2.972}, {"member": "Ru(0001)", "note": "Its own record lists a doubt.", "PBEsol": -4.463, "r²SCAN+rVV10": -4.486, "RPBE": -3.437}, {"member": "Rh(111)", "note": "Its own record lists a doubt.", "PBEsol": -4.716, "r²SCAN+rVV10": -4.75, "RPBE": -3.636}, {"member": "Pd(111)", "note": "Its own record lists a doubt.", "PBEsol": -4.826, "r²SCAN+rVV10": -4.769, "RPBE": -3.693}, {"member": "Ag(111)", "r²SCAN+rVV10": -3.104, "PBEsol": -3.17, "RPBE": -2.175}, {"member": "Hf(0001)", "note": "Its own record lists a doubt.", "PBEsol": -3.743, "r²SCAN+rVV10": -3.868, "RPBE": -2.943}, {"member": "Re(0001)", "r²SCAN+rVV10": -4.038, "PBEsol": -4.025, "RPBE": -3.053}, {"member": "Os(0001)", "r²SCAN+rVV10": -4.617, "PBEsol": -4.541, "RPBE": -3.52}, {"member": "Ir(111)", "r²SCAN+rVV10": -4.91, "PBEsol": -4.799, "RPBE": -3.743}, {"member": "Pt(111)", "note": "Its own record lists a doubt.", "PBEsol": -4.817, "r²SCAN+rVV10": -4.916, "RPBE": -3.772}, {"member": "Au(111)", "r²SCAN+rVV10": -3.611, "PBEsol": -3.613, "RPBE": -2.635}], "agreement": {"margin": 0.02, "all methods": {"on_each_member's_sign": {"agree": 18, "disagree": 0}, "on_each_pair's_order": {"agree": 145, "disagree": 4, "too_close_to_tell": 4}}, "RPBE against r²SCAN+rVV10": {"on_each_member's_sign": {"agree": 18, "disagree": 0}, "on_each_pair's_order": {"agree": 147, "disagree": 3, "too_close_to_tell": 3}, "mean_difference": 0.934, "mean_absolute_difference_as_percent_of_the_mean_size": 23.9, "mean_absolute_difference_in_changes_between_members_as_percent_of_their_mean_size": 22.5}, "PBEsol against r²SCAN+rVV10": {"on_each_member's_sign": {"agree": 15, "disagree": 0}, "on_each_pair's_order": {"agree": 100, "disagree": 2, "too_close_to_tell": 3}, "mean_difference": 0.0196, "mean_absolute_difference_as_percent_of_the_mean_size": 1.3, "mean_absolute_difference_in_changes_between_members_as_percent_of_their_mean_size": 8.0}}}]}